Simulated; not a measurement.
{"formula": "SrCaPt2", "space_group": "P-6m2", "property": "relaxed structure and formation energy", "method": {"name": "r²SCAN", "program": "our DFT code", "known_error": "On alloys and other crystals with few anions or none in our tests, it missed measured formation enthalpies by 0.05 eV per atom and volumes by 1.5% on average. Its competing phases and elements may have used any of our builds. Put on one zero, their energies agreed within 0.13 meV per atom in nine of ten, but about one magnetic run in fifty ended in another state."}, "notes": ["A learned potential took the relaxation's first steps, and DFT finished it. No distortion of lower symmetry was looked for, except any that an order of spins or orbitals brings, so the crystal may be unstable against one.", "The values with spin–orbit coupling rest on a further run, with no atom moved. All the others leave it out. In our tests on six compounds, our DFT code and VASP differed by 0.01 eV per atom on average in the coupling's effect on the formation energy.", "The hull is built from a list of measured and predicted phases of these elements, in the same method. Most of those were relaxed by a learned potential and then loosely by DFT, which in a few left the potential's cell as it was.", "In our tests the cohesive energies of 22 transition metals missed by 0.4 eV per atom on average, and a compound carries its elements' errors in proportion.", "The states at the Fermi level are averaged over about 0.1 eV.", "The formation energy is relative to fcc Sr (ferromagnetic in r²SCAN, unlike the real metal; the moments lower that metal by about 8 meV per Sr atom), fcc Ca and fcc Pt.", "Our list of phases has no other structure of this formula, so none was compared."], "structure": {"cell": {"a": 4.698, "c": 5.411}, "sites": [["Sr", "1a", 0, 0, 0], ["Ca", "1d", "1/3", "2/3", 0.5], ["Pt", "2i", "2/3", "1/3", 0.2536]], "relaxed_in": "r²SCAN", "before_relaxation": {"source": "a calculated one from the Open Quantum Materials Database", "space_group": "P-6m2", "cell": {"a": 4.686, "c": 5.457}, "sites": [["Sr", "1a", 0, 0, 0], ["Ca", "1d", "1/3", "2/3", 0.5], ["Pt", "2i", "2/3", "1/3", 0.2546]]}}, "values": {"formation_energy_eV_per_atom": -0.918, "energy_above_hull_meV_per_atom": 24, "cohesive_energy_eV_per_atom": 4.73, "band_gap_eV": 0.0, "states_at_fermi_level_per_eV_per_atom": 0.31, "unenhanced_sommerfeld_coefficient_mJ_per_K2_per_mol_of_atoms": 0.73, "density_g_per_cm3": 8.32, "volume_Å3_per_atom": 25.85, "magnetic_order": "none", "formation_energy_with_spin_orbit_eV_per_atom": -0.861, "band_gap_with_spin_orbit_eV": 0.0, "states_at_fermi_level_with_spin_orbit_per_eV_per_atom": 0.32, "dimensions_of_bonding": 3, "is_polar": false, "nearest_neighbours_Å": {"Pt–Pt": 2.67, "Ca–Pt": 3.02, "Sr–Pt": 3.04}, "neighbours": {"Sr": "6 Pt at 3.04 Å and 6 Ca at 3.83 Å", "Ca": "6 Pt at 3.02 Å and 6 Sr at 3.83 Å", "Pt": "2 Pt at 2.67 and 2.74 Å (180° apart), 3 Ca at 3.02 Å and 3 Sr at 3.04 Å"}, "lowest_mixture_of_other_formulas": [{"formula": "Sr2Ca3Pt4", "space_group": "P2_1/c", "share_of_atoms": 0.675, "formation_energy_eV_per_atom": -0.931, "structure_is_from": "Alexandria"}, {"formula": "Sr2Pt3", "space_group": "Cmce", "share_of_atoms": 0.25, "formation_energy_eV_per_atom": -0.945, "structure_is_from": "OQMD"}, {"formula": "CaPt2", "space_group": "Fd-3m", "share_of_atoms": 0.075, "formation_energy_eV_per_atom": -1.024, "structure_is_from": "the Materials Project"}], "energy_above_that_mixture_meV_per_atom": 24}, "notes_on_the_results": {"notes": ["The relaxed crystal is itself among the listed phases, one from OQMD.", "No lower state came from starting with parallel spins."]}, "run_times": {"relaxation_and_ground_state": ["The learned potential PET-MAD, first guess at the structure, which DFT may not use (4 atoms): 14 s on 4 vCPUs (AMD EPYC).", "Our DFT code, r²SCAN single point, 4 runs (4 atoms): from 6 s (448 k-points, light settings) to 10 s (448 k-points, spin-polarised, light settings) on 4 vCPUs (AMD EPYC), summing to 34 s.", "Our DFT code, r²SCAN relaxation (4 atoms, 448 k-points, 5 steps): 13 s on 4 vCPUs (AMD EPYC).", "Our DFT code, r²SCAN relaxation (4 atoms, 2,548 k-points, 5 steps): 7 s on 16 vCPUs (AMD EPYC).", "Our DFT code, r²SCAN single point with band energies (4 atoms, 648 k-points, bands at 176 k-points): 17 s on 4 vCPUs (AMD EPYC).", "Our DFT code, r²SCAN single point with density of states (4 atoms, 1,584 k-points): 21 s on 4 vCPUs (AMD EPYC).", "Our DFT code, r²SCAN+SOC single point with density of states (4 atoms, 1,584 k-points): 18 s on 16 vCPUs (AMD EPYC).", "Together these used 13 vCPU-minutes."]}}